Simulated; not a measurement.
{"property": "binding energies and charge levels of a defect pair", "host": "bulk 2H-MoS₂", "formula": "MoS2", "space_group": "P6_3/mmc", "defect": "C on a site of S next to C on a site of S", "symbol": "C_S–C_S", "method": "The defects' values and the gaps are calculated by DFT, and not measured. The main ones are the hybrid HSE06's, with r²SCAN's beside them where those were obtained. The program is the DFT code, a plane-wave PAW code, at 420 eV, with one mean-value k-point in each supercell. In every functional the cell is held at the measured lattice, and the host's sites and the distances between them are r²SCAN's. At each charge r²SCAN relaxed many starts in the small cell (sites, bonds made or broken, spins and random moves), and the best of those in the main cell. HSE06 then relaxed the best few at the charges that might be stable, with further starts where a carrier might settle on one atom. Charged cells have Kumagai and Oba's correction (Phys. Rev. B 89, 195205), by our own code, with the static permittivity. Band edges are the perfect crystal's in the same functional, a hybrid's from a coarse mesh plus r²SCAN's change to a fine one, and they aren't shifted to the measured gap. As a check of the size, r²SCAN's lowest structures were relaxed again in the large cell. There is no spin–orbit coupling, dispersion term or vibrational energy. Each run's spin is collinear and fixed. Open shells with no net spin were tried only on dangling bonds in a covalent crystal, or where some moments had turned over by themselves. Holes on separate anions were mostly tried only with parallel spins, so their net spin is undecided.", "known_error": "Against 60 measured levels of pairs, most of them in Si and none a deep one in an oxide, this method's HSE06 missed by 0.09 eV on average and by at most 0.42, so close levels or spins may be in the wrong order, and 14 of the 60 came out metastable or at or beyond a band's edge. Against 18 measured binding energies HSE06 missed by 0.21 eV on average and by at most 0.74, nearly always binding too strongly. Other functionals' values weren't checked against measurements. Levels in wide-gap oxides and nitrides are probably less sure, since they move with the share of exact exchange. The large cell moved about 95% of r²SCAN's levels and bindings by 0.09 eV or less, though it tends to move a layered host's further. Searching 61 defects again, with three times the random moves, found a lower state in HSE06 for 5 of them, by 0.2 to 0.5 eV, and at 7 of 183 stable charges.", "definitions": "The two parts are nearest neighbours of their kinds of site, and an interstitial lies beside its partner or on an atom beside it. A binding energy is the separate parts' energy less the pair's, so it's positive where they attract. At a fixed charge the parts share it in the cheapest way that their counted states allow, which may leave a hole (h⁺) or an electron (e⁻) to the crystal. At a given Fermi level each has its own stable charge, and electrons come and go at that level. A neutral defect is the lowest of its neutral state and its charged ones with their carriers given to the crystal, at the band's edge or self-trapped. Each charge has the lowest sites, shape and spin that were found for it, so a level may join states on unlike sites. Levels are thermodynamic. Stable charges, structures and unlabelled values are HSE06's. A level at or just beyond an edge is of a localised state, and may lie inside the real gap, above all where HSE06's is too narrow. Another functional's values are for the same charges, from its own valence band, and may lie outside its own gap. They're left out where no such state was obtained in it, or its lowest isn't counted. A state isn't counted if a carrier has over 30% of its weight spread on the far half of the atoms, so shallow, hydrogen-like levels are missing, and such a donor or acceptor shows as charged across the gap. Nor is one in which the host breaks down at an extreme charge, by joining its anions with more holes than the parts bring or by further atoms leaving their sites, though most that have a milder charge's shape do count, as do most pairs with v_O at +2. Such states weren't searched in full. A state's energy is its cell's less the perfect cell's, with its electrons exchanged at the valence band's top and no reservoir for its atoms. Its nearest atoms are in Å from its middle. An atom's moment is the spin in its share of the cell, which can be a neighbour's dangling bond's. A small v is a vacancy.", "notes_with_values_in_HSE06_unless_they_name_another_method": [], "band_gap_eV": {"HSE06": 1.44, "r2SCAN": 1.0}, "binding_energies": {"at_fixed_charge": [{"reaction": "C_S(0) + C_S(0) → C_S–C_S(0)", "binding_eV": {"HSE06": 0.72, "r2SCAN": 0.73, "r2SCAN_in_the_large_cell": 0.75}}, {"reaction": "C_S(-1) + C_S(0) → C_S–C_S(-1)", "binding_eV": {"HSE06": 1.0, "r2SCAN": 0.88, "r2SCAN_in_the_large_cell": 0.91}}, {"reaction": "C_S(-1) + C_S(-1) → C_S–C_S(-2)", "binding_eV": {"HSE06": 0.77, "r2SCAN": 0.59, "r2SCAN_in_the_large_cell": 0.68}}], "by_fermi_level_in_HSE06": [{"fermi_level": "the valence band's top", "reaction": "C_S(0) + C_S(0) → C_S–C_S(0)", "binding_eV": {"HSE06": 0.72}}, {"fermi_level": "mid-gap", "reaction": "C_S(-1) + C_S(-1) → C_S–C_S(-1) + e⁻", "binding_eV": {"HSE06": 0.92}}, {"fermi_level": "the conduction band's bottom", "reaction": "C_S(-2) + C_S(-2) → C_S–C_S(-2) + 2 e⁻", "binding_eV": {"HSE06": 0.72}}], "between_neutral_defects_in_HSE06": {"binding_eV": {"HSE06": 0.72}, "with_their_carriers_in_the_crystal": []}}, "stable_charges_in_HSE06": [0, -1, -2], "charge_transition_levels": [{"transition": "(0/-1)", "above_valence_band_eV": {"HSE06": 0.35, "r2SCAN": 0.23, "r2SCAN_in_the_large_cell": 0.2}, "below_conduction_band_in_HSE06_eV": 1.09}, {"transition": "(-1/-2)", "above_valence_band_eV": {"HSE06": 0.87, "r2SCAN": 0.67, "r2SCAN_in_the_large_cell": 0.6}, "below_conduction_band_in_HSE06_eV": 0.57}], "parts_alone": {"C_S": {"stable_charges_in_HSE06": [0, -1, -2], "charge_transition_levels": [{"transition": "(0/-1)", "above_valence_band_eV": {"HSE06": 0.63, "r2SCAN": 0.38, "r2SCAN_in_the_large_cell": 0.37}, "below_conduction_band_in_HSE06_eV": 0.8}, {"transition": "(-1/-2)", "above_valence_band_eV": {"HSE06": 1.41, "r2SCAN": 1.06, "r2SCAN_in_the_large_cell": 1.03}, "below_conduction_band_in_HSE06_eV": 0.03}]}}, "states": [{"method": "HSE06", "charge": 0, "stable_for_fermi_levels_eV": [0.0, 0.35], "net_spin_μB": 0, "structure": "One C lies 0.70 Å from a 3-fold site of S, with 1 C at 1.71 Å and 3 Mo at 2.01 to 2.02 Å. One C lies 0.70 Å from a 3-fold site of S, with 1 C at 1.71 Å and 3 Mo at 2.01 to 2.02 Å. Those two atoms are 1.71 Å apart.", "energy_eV": {"HSE06": 1310.264}, "of_which_Kumagai_Oba_correction_eV": 0, "nearest_atoms": ["C 0.00 0.00 -0.85", "C 0.00 0.00 0.85", "Mo -1.58 0.91 0.00", "Mo 1.58 0.91 0.00", "Mo 0.00 -1.83 0.00", "S 3.16 -0.01 1.54", "S -1.57 2.75 -1.54", "S -3.16 -0.01 -1.54", "S 3.16 -0.01 -1.54", "S -1.59 -2.74 1.54", "S -3.17 -0.01 1.54", "S -1.57 2.75 1.54", "S 1.59 -2.74 1.54", "S -1.59 -2.74 -1.54", "S 1.58 2.75 1.54", "S 1.58 2.75 -1.54", "S 1.59 -2.74 -1.54"], "next_state_found": {"method": "HSE06", "higher_by_eV": {"HSE06": 0.35}, "net_spin_μB": 2, "structure": "One C lies 0.73 Å from a 3-fold site of S, with 1 C at 1.65 Å and 3 Mo at 2.01 to 2.03 Å. One C lies 0.73 Å from a 3-fold site of S, with 1 C at 1.65 Å and 3 Mo at 2.01 to 2.03 Å. Those two atoms are 1.65 Å apart. Its largest moments, in μB, are 0.30 on Mo, 0.18 on Mo, 0.15 on C and 0.15 on C."}}, {"method": "HSE06", "charge": -1, "stable_for_fermi_levels_eV": [0.35, 0.87], "net_spin_μB": 1, "structure": "One C lies 0.72 Å from a 3-fold site of S, with 1 C at 1.67 Å and 3 Mo at 2.02 Å. One C lies 0.72 Å from a 3-fold site of S, with 1 C at 1.67 Å and 3 Mo at 2.02 Å. Those two atoms are 1.67 Å apart. Its largest moments, in μB, are 0.14 on C and 0.14 on C.", "energy_eV": {"HSE06": 1310.61}, "of_which_Kumagai_Oba_correction_eV": 0.276, "nearest_atoms": ["C 0.00 0.00 0.84", "C 0.00 0.00 -0.84", "Mo 1.59 0.92 0.00", "Mo -1.59 0.92 0.00", "Mo 0.00 -1.84 0.00", "S 3.16 0.00 -1.55", "S 3.16 0.00 1.55", "S -3.16 0.00 1.55", "S -3.16 0.00 -1.55", "S -1.58 2.74 1.55", "S 1.58 -2.74 -1.55", "S 1.58 -2.74 1.55", "S -1.58 2.74 -1.55", "S -1.58 -2.74 1.55", "S -1.58 -2.74 -1.55", "S 1.58 2.74 -1.55", "S 1.58 2.74 1.55"]}, {"method": "HSE06", "charge": -2, "stable_for_fermi_levels_eV": [0.87, 1.44], "net_spin_μB": 0, "structure": "One C lies 0.74 Å from a 3-fold site of S, with 1 C at 1.62 Å and 3 Mo at 2.02 Å. One C lies 0.74 Å from a 3-fold site of S, with 1 C at 1.62 Å and 3 Mo at 2.02 Å. Those two atoms are 1.62 Å apart.", "energy_eV": {"HSE06": 1311.479}, "of_which_Kumagai_Oba_correction_eV": 0.827, "nearest_atoms": ["C 0.00 0.00 0.81", "C 0.00 0.00 -0.81", "Mo 0.00 -1.85 0.00", "Mo 1.60 0.92 0.00", "Mo -1.60 0.92 0.00", "S -3.16 0.01 1.55", "S 1.57 -2.74 -1.55", "S -1.59 2.73 1.55", "S -3.16 0.01 -1.55", "S 1.57 -2.74 1.55", "S -1.57 -2.74 -1.55", "S 3.16 0.01 -1.55", "S -1.59 2.73 -1.55", "S 3.16 0.01 1.55", "S -1.57 -2.74 1.55", "S 1.59 2.73 1.55", "S 1.59 2.73 -1.55"]}, {"method": "HSE06", "charge": -3, "stable_for_fermi_levels_eV": null, "net_spin_μB": 1, "structure": "One C lies 0.57 Å from a 3-fold site of S, with 3 Mo at 2.04 Å and 1 S at 2.64 Å. One C lies 0.52 Å from a 3-fold site of S, with 3 Mo at 2.01 to 2.02 Å. Those two atoms are 4.54 Å apart. Its largest moments, in μB, are 0.54 on C.", "energy_eV": {"HSE06": 1313.73}, "of_which_Kumagai_Oba_correction_eV": 1.258}, {"method": "HSE06", "charge": -4, "stable_for_fermi_levels_eV": null, "net_spin_μB": 0, "structure": "One C lies 0.52 Å from a 3-fold site of S, with 3 Mo at 2.01 to 2.02 Å. One C lies 0.52 Å from a 3-fold site of S, with 3 Mo at 2.01 to 2.02 Å. Those two atoms are 4.49 Å apart.", "energy_eV": {"HSE06": 1315.311}, "of_which_Kumagai_Oba_correction_eV": 2.095}], "search": {"charges_tried": [-6, -5, -4, -3, -2, -1, 0, 1, 2], "r2SCAN_relaxations_in_the_small_cell": 414, "r2SCAN_relaxations_in_the_main_cell": 17, "HSE06_relaxations": 7}, "host_crystal": {"lattice": "measured (Physical Review B 65, 0921051, 2002), with the atoms relaxed in r²SCAN", "primitive_cell_Å": ["3.1690 0.0000 0.0000", "-1.5845 2.7444 0.0000", "0.0000 0.0000 12.3240"], "atoms_Å": ["Mo 0.0000 1.8296 3.0810", "Mo 1.5845 0.9148 9.2430", "S 0.0000 1.8296 7.6898", "S 1.5845 0.9148 4.6342", "S 1.5845 0.9148 1.5278", "S 0.0000 1.8296 10.7962"], "static_permittivity_in_r2SCAN_xx_yy_zz": [14.9, 14.9, 6.0], "supercells": {"small": {"atoms": 72, "nearest_image_Å": 11}, "main": {"atoms": 120, "nearest_image_Å": 12.7, "matrix": [[4, 0, 0], [0, -1, -1], [3, 5, 0]], "k_point": [0.23, 0.27, 0.25]}, "large": {"atoms": 240, "nearest_image_Å": 17.6}}}, "run_times": ["search of many r²SCAN relaxations, four at a time, in the small cell, 11 runs (72 atoms): 860 to 2,762 s each on 16 vCPUs (AMD EPYC).", "r²SCAN relaxation, in the main cell, 24 runs: 55 to 144 s each on 8 vCPUs (AMD EPYC).", "HSE06 band edges, in the primitive cell (6 atoms): 14 s on 32 vCPUs (AMD EPYC).", "r²SCAN band edges, in the primitive cell, 2 runs (6 atoms): 10 s each on 32 vCPUs (AMD EPYC).", "HSE06 relaxation, in the main cell, 8 runs: 6 to 15 s each on one H100.", "r²SCAN relaxation, in the large cell: 50 s on 32 vCPUs (AMD EPYC).", "r²SCAN relaxation, in the large cell, 4 runs: 5 to 7 s each on one H100."]}